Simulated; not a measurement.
{"formula": "LiBaNpN3", "space_group": "Cmcm", "property": "relaxed structure and formation energy", "method": {"name": "r²SCAN", "program": "dft", "known_error": "On compounds of Pa to Cm in our tests, with or without rVV10, it missed over 50 measured formation enthalpies by 0.07 to 0.08 eV per atom and 147 volumes by 2.2% on average."}, "notes": ["A learned potential took the relaxation's first steps, and DFT finished it. No distortion of lower symmetry was looked for, except any that an order of spins or orbitals brings, so the crystal may be unstable against one.", "The values with spin–orbit coupling rest on a further run, with no atom moved and the spins started along c. All the others leave it out. With Pa to Cm we haven't tested the coupling's effect on the formation energy against measurement, and it can differ much between functionals and between programs.", "The hull is built from a list of measured and predicted phases of these elements, in the same method. Most of those were relaxed by a learned potential and then loosely by DFT, which in a few left the potential's cell as it was.", "In our tests the cohesive energies of Th to Cm missed by up to 1 eV per atom.", "A label such as N1 counts that element's sites, in the structure's order.", "The formation energy is relative to bcc Li, bcc Ba, α-Np and N₂ molecules.", "Our list of phases has no other structure of this formula, so none was compared.", "A partly filled 5f shell has several states in r²SCAN, and a calculation can end in one that is up to 0.1 eV per atom above the lowest, with another gap and another ranking of the magnetic orders.", "The moments on neptunium are the spins alone, without the orbital moment, which opposes the spin and is usually as large or larger. The real moments on neptunium, and their order, may be quite different, or they may vanish.", "Neptunium has no stable isotope, so this crystal is radioactive.", "With spin–orbit coupling a gap in r²SCAN is usually too narrow, so it needn't be nearer the real one than the gap without.", "r²SCAN can choose the wrong magnetic order, or give one to a crystal that really has none."], "structure": {"cell": {"a": 3.495, "b": 11.859, "c": 8.578}, "sites": [["Li", "4c", 0, 0.4628, 0.25], ["Ba", "4c", 0, 0.7316, 0.25], ["Np", "4a", 0, 0, 0], ["N", "4c", 0, 0.0446, 0.25], ["N", "8f", 0, 0.3929, 0.0423]], "relaxed_in": "r²SCAN", "before_relaxation": {"source": "a calculated one from the Alexandria database", "space_group": "Cmcm", "cell": {"a": 3.517, "b": 11.964, "c": 8.619}, "sites": [["Li", "4c", 0, 0.4627, 0.25], ["Ba", "4c", 0, 0.7306, 0.25], ["Np", "4a", 0, 0, 0], ["N", "4c", 0, 0.045, 0.25], ["N", "8f", 0, 0.3938, 0.0415]]}}, "values": {"formation_energy_eV_per_atom": -1.19, "energy_above_hull_meV_per_atom": 0, "cohesive_energy_eV_per_atom": 4.91, "band_gap_eV": 1.29, "gap_is_direct": false, "least_direct_gap_eV": 1.3, "density_g_per_cm3": 7.91, "volume_Å3_per_atom": 14.81, "magnetic_order": "antiferromagnetic", "kind_of_order_is_decided_in_this_method": true, "net_moment_μB_per_formula_unit": 0.0, "formation_energy_with_spin_orbit_eV_per_atom": -1.227, "band_gap_with_spin_orbit_eV": 0.96, "dimensions_of_bonding": 3, "is_polar": false, "nearest_neighbours_Å": {"Li–N": 1.96, "Np–N": 2.19, "Ba–N": 2.82}, "neighbours": {"Li": "4 N (2 at 1.96 and 2 at 2.00 Å) [LiN₄ tetrahedron, angles 102 to 130°]", "Ba": "8 N (2 at 2.82, 2 at 2.91 and 4 at 3.14 Å) [1 more N at 3.71 Å]", "Np": "6 N (4 at 2.19 and 2 at 2.21 Å), 4 Li at 2.80 Å and 2 Np at 3.49 Å [NpN₆ octahedron, angles 74 to 106°]", "N1": "2 Li at 2.00 Å (122° apart), 2 Np at 2.21 Å and 2 Ba at 2.82 Å", "N2": "1 Li at 1.96 Å, 2 Np at 2.19 Å and 3 Ba (1 at 2.91 and 2 at 3.14 Å)"}, "shortest_distances_of_other_pairs_Å": {"Li–Ba": 3.19, "Li–Li": 3.49, "Ba–Ba": 3.49, "Ba–Np": 3.84}, "lowest_mixture_of_other_formulas": [{"formula": "Li3NpN3", "space_group": "Pm-3m", "share_of_atoms": 0.389, "formation_energy_eV_per_atom": -1.077, "structure_is_by_analogy": true}, {"formula": "Ba2NpN3", "space_group": "Cmcm", "share_of_atoms": 0.286, "formation_energy_eV_per_atom": -1.136, "structure_is_by_analogy": true}, {"formula": "Ba3Np4N9", "space_group": "R-3m", "share_of_atoms": 0.254, "formation_energy_eV_per_atom": -1.346, "structure_is_by_analogy": true}, {"formula": "BaN2", "space_group": "C2/c", "share_of_atoms": 0.071, "formation_energy_eV_per_atom": -0.68, "structure_is_from": "the Materials Project"}], "energy_above_that_mixture_meV_per_atom": -57}, "notes_on_the_results": {"notes": ["Through its 4 N, Li shares edges with 3 Ba and 4 Np, and corners with 2 Li (Li–N–Li 122°) and 4 Ba. Through its 8 N, Ba shares faces with 2 Ba, edges with 3 Li, 4 Ba and 6 Np, and corners with 4 Li and 4 Np. Through its 6 N, Np shares edges with 4 Li, 6 Ba and 2 Np, and corners with 4 Ba and 2 Np (Np–N–Np 152°).", "The relaxed crystal is itself among the listed phases, one from Alexandria.", "Its gap is called direct or indirect in the zone of the magnetic cell, which is twice as large as the crystal's primitive cell and folds its bands. r²SCAN puts the filled 5f levels of neptunium too high and the empty ones too low, so the real gap may be much wider than r²SCAN's."]}, "run_times": {"relaxation_and_ground_state": ["The learned potential PET-OMat, first guess at the structure, which DFT may not use (12 atoms): 9 s on 4 vCPUs (AMD EPYC).", "r²SCAN single point, 10 runs: from 20 s (12 atoms, 80 k-points, light settings) to 85 s (12 atoms, 144 k-points, spin-polarised, light settings) on 4 vCPUs (Intel Xeon), summing to 8.2 min.", "r²SCAN single point, 17 runs (spin-polarised): from 9 s to 52 s (both of those: 24 atoms, 48 k-points, light settings) on 16 vCPUs, summing to 7.4 min.", "r²SCAN relaxation (12 atoms, 120 k-points, spin-polarised, 7 steps): 30 s on 16 vCPUs (AMD EPYC).", "r²SCAN single point with band energies, 4 runs (24 atoms, spin-polarised): from 23 s (20 k-points, bands at 13 k-points) to 92 s (120 k-points, bands at 87 k-points) on 16 vCPUs (Intel Xeon), summing to 4.4 min.", "r²SCAN+SOC single point with band energies, 2 runs (24 atoms, 20 k-points): 4.2 min (bands at 13 k-points) and 14 min (with a search for the band edges over many further k-points) on 16 vCPUs.", "Together these used 8.6 vCPU-hours."]}}